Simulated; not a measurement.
{"material": "amorphous SiO₂/largely crystalline HfO₂ with an oxide layer of 75% Ca and 25% Sc", "family": "dipole layers between amorphous silica and largely crystalline hafnia", "design": {"dopant": "Ca", "codopant": "Sc", "share": 25}, "added_cations_1e14_per_cm2": {"Ca": 5.44, "Sc": 1.81}, "method": "Learned potentials made this structure. NEP89 quenched the two films, and PET-MAD relaxed them, and then, with every mass set to 25 u, melted the middle of the stack at 5000 K, held it at 3200 K for 4.5 ps, cooled it to 1400 K in 9 ps and then to 100 K, and relaxed it. r²SCAN at 500 eV (PAW, Γ point, dipole correction) then relaxed it for up to 12 steps, towards 0.12 eV/Å. Atoms tagged 0 stayed where the potentials put them, and those tagged 2 moved as one body. The undoped stacks' and crystalline oxides' values were calculated beforehand in the DFT code, with the same PAW files. A threshold shift is the vacuum step of a blank, which is the same stack with a layer of HfO₂, less this stack's.", "check_against_measurements": "This method missed its check: for six elements, differences between mean shifts were 0.32 V off, where 0.25 was allowed and predicting no change gives 0.44. That supports a large change's direction, and not its size. The other quantities are unchecked. No measured shift was compared for Ca. Measured with Sc alone, in other stacks: −0.05 V for a whole film of its oxide, with fixed charge taken out (Adachi et al., ECS Transactions 11(4), 157, 2007).", "limits": "There is no silicon channel, gate metal or fixed charge, and the layer was put at the interface by hand. The potentials have no explicit long-range electrostatics. PET-MAD's energies favour large dipoles more than r²SCAN's do, so it probably exaggerates differences between layers. The slab's free faces can set its gap. The melt's height is fixed by an assumed volume for each oxide, which the added thickness mostly repeats.", "note": "This is one small glass. Its step scatters from glass to glass by 0.6 to 1.2 V, depending on the layer, so only the mean of many is a prediction. A state's shares are as the DFT code divides it among the atoms, and another division would give other shares.", "zero_of_the_shifts": "The blank only adds HfO₂ to HfO₂, which should shift nothing, yet its vacuum step lies 0.26 ± 0.05 V from that of the stack with no layer, for an unknown cause. So the zero of these shifts is unsure by about that much, and those from the blank were mostly more negative than the measured ones.", "threshold_shift_of_all_cells_V": {"mean": -0.64, "standard_error": 0.078, "cells": 128, "mean_from_the_stack_with_no_layer": -0.376}, "r2SCAN": {"vacuum_step_hafnia_less_silica_eV": -1.938, "slab_gap_eV": 3.519, "highest_filled_state_shares": {"Si": 0.03, "O": 0.95, "Hf": 0.0, "Ca": 0.02, "Sc": 0.0}, "lowest_empty_state_shares": {"Si": 0.0, "O": 0.41, "Hf": 0.59, "Ca": 0.0, "Sc": 0.0}, "threshold_shift_V": 0.322, "largest_force_left_eV_per_angstrom": 0.065, "dopants": {"Ca": {"effective_coordination_number": 4.45, "oxygen_bond_angstrom": 2.293, "share_of_its_oxygens_on_Si": 0.55, "share_of_its_oxygens_on_Hf": 0.41}, "Sc": {"effective_coordination_number": 5.1, "oxygen_bond_angstrom": 2.088, "share_of_its_oxygens_on_Si": 0.22, "share_of_its_oxygens_on_Hf": 0.67}}, "Si_O_Si_bridges": 43, "oxygens_on_one_Si": 10, "O_O_bonds": 0}, "structure_from_the_learned_potentials": {"cell_angstrom": [10.5, 10.5, 29.0], "elements": "Si O Si O O O O O O Si O O O O Si Si O Si O Si O O O O Si O Si Si O O Si O O Si Si Si O O O Si O Si O O O Si Si Si Si O O O O O O O O O O O Si Si O O Si O O Si O O O O Hf O O O O O O O O O O O Hf Hf Hf O Hf O O O O O Hf Hf O O Hf O Hf O O O Hf O O O O Hf Hf O O Hf O O O O Hf Hf O O Hf Hf O O Hf O O Hf O O O Hf Hf O O O Hf O Hf O Hf O Ca O Ca O O Sc O Ca O O O O Ca Ca Sc O Ca", "tags": "11101010110010101110000110000110000010011010110111100110111000100001110011112122211211121222111221212222121122212221211121121112211112211221222211111111111111111", "positions_angstrom": [[5.175, 9.901, 11.507], [0.13, 0.914, 10.692], [1.357, 7.491, 10.43], [9.895, 1.526, 6.327], [6.095, 2.637, 12.516], [2.95, 8.216, 5.605], [4.082, 10.112, 12.591], [3.954, 6.67, 9.03], [7.248, 2.794, 10.033], [9.904, 0.609, 12.172], [7.539, 0.433, 5.559], [5.524, 9.154, 5.53], [1.148, 7.093, 11.97], [8.316, 4.594, 7.971], [7.923, 9.228, 11.292], [4.426, 3.384, 8.853], [2.102, 2.488, 13.253], [7.246, 4.172, 9.14], [1.92, 2.728, 10.577], [0.412, 2.685, 6.87], [1.203, 8.597, 7.516], [1.874, 0.763, 8.495], [1.94, 2.366, 6.454], [6.725, 6.339, 12.646], [0.582, 7.614, 14.952], [10.326, 4.081, 6.305], [7.068, 9.426, 6.0], [8.041, 10.284, 8.6], [0.317, 2.795, 8.499], [5.066, 8.741, 10.356], [2.08, 3.532, 12.029], [9.375, 7.399, 7.551], [2.1, 6.208, 7.1], [9.219, 7.242, 5.933], [4.06, 9.236, 6.26], [2.875, 1.327, 7.305], [0.59, 4.341, 12.328], [3.12, 4.274, 8.525], [8.546, 5.795, 5.608], [7.767, 6.322, 11.442], [6.642, 9.523, 12.24], [1.636, 7.568, 6.327], [7.89, 7.756, 10.696], [5.764, 4.244, 8.5], [7.316, 5.288, 10.308], [6.0, 2.249, 10.972], [8.265, 1.59, 6.436], [3.98, 8.27, 9.277], [0.245, 5.901, 12.594], [4.691, 3.119, 10.427], [7.797, 10.305, 10.135], [0.289, 7.352, 5.4], [3.415, 0.221, 6.261], [9.221, 6.05, 12.099], [2.553, 8.52, 10.06], [9.588, 9.929, 8.264], [1.354, 10.31, 16.073], [5.53, 0.747, 10.658], [9.249, 9.576, 12.118], [7.849, 1.303, 8.014], [10.303, 8.498, 8.314], [2.657, 5.803, 8.574], [1.497, 6.072, 9.647], [7.112, 9.356, 7.632], [8.732, 4.411, 6.427], [4.313, 8.902, 7.811], [8.168, 8.371, 5.399], [1.039, 1.773, 9.602], [0.333, 0.465, 13.511], [10.498, 8.149, 9.868], [4.19, 2.051, 7.95], [7.878, 3.098, 5.934], [4.336, 0.785, 18.178], [8.172, 0.979, 15.742], [0.815, 10.403, 20.052], [0.146, 2.011, 16.192], [0.798, 4.171, 23.6], [5.574, 7.468, 18.61], [4.299, 4.172, 23.6], [0.799, 9.421, 23.601], [9.551, 1.762, 21.591], [4.372, 2.584, 19.709], [7.748, 4.888, 19.999], [7.799, 9.42, 23.6], [5.817, 8.581, 16.411], [4.304, 6.034, 18.024], [6.336, 8.914, 19.725], [4.3, 9.42, 23.6], [0.942, 6.219, 18.296], [6.05, 9.738, 21.781], [6.048, 1.764, 21.591], [9.55, 9.737, 21.78], [7.791, 10.488, 20.003], [4.163, 10.085, 16.448], [9.56, 3.888, 19.582], [2.548, 8.27, 23.171], [4.296, 6.98, 23.538], [6.338, 9.901, 17.944], [9.55, 3.02, 23.173], [8.148, 2.644, 18.858], [4.3, 5.605, 22.07], [7.801, 4.171, 23.601], [7.802, 6.979, 23.541], [4.301, 1.73, 23.547], [9.518, 9.385, 19.565], [2.549, 4.489, 21.782], [2.405, 10.038, 18.223], [4.17, 7.313, 16.295], [9.55, 4.484, 21.778], [6.05, 3.02, 23.174], [9.55, 8.269, 23.172], [5.927, 1.953, 17.828], [0.799, 6.978, 23.545], [4.301, 0.358, 22.075], [2.544, 7.016, 21.587], [9.777, 8.555, 14.883], [0.8, 1.73, 23.546], [0.698, 2.671, 19.184], [2.626, 8.712, 16.548], [2.284, 8.922, 19.818], [2.551, 1.768, 21.592], [7.15, 7.161, 16.182], [0.987, 1.163, 17.718], [2.549, 3.022, 23.175], [0.872, 7.271, 16.546], [0.895, 5.109, 20.031], [2.626, 3.576, 19.468], [6.051, 4.488, 21.782], [6.05, 7.013, 21.589], [6.201, 3.436, 19.302], [2.491, 4.897, 17.886], [0.497, 7.929, 19.387], [4.113, 5.226, 19.922], [7.801, 0.355, 22.073], [0.799, 5.607, 22.071], [9.652, 10.434, 17.868], [2.774, 7.494, 18.448], [7.799, 1.729, 23.543], [0.801, 0.357, 22.074], [9.745, 5.164, 18.04], [7.802, 5.604, 22.071], [9.553, 7.013, 21.589], [6.049, 8.27, 23.17], [2.55, 9.741, 21.783], [6.906, 0.927, 13.873], [8.096, 8.001, 19.362], [2.522, 0.287, 13.911], [2.818, 2.091, 17.839], [3.12, 4.716, 12.048], [7.745, 1.002, 17.648], [1.992, 8.329, 14.597], [5.2, 4.727, 12.26], [0.261, 6.182, 14.2], [6.48, 9.414, 14.842], [8.838, 1.693, 12.669], [5.84, 4.731, 17.868], [10.493, 2.827, 14.092], [7.682, 6.193, 18.032], [9.945, 0.046, 15.414], [4.351, 10.022, 19.902], [7.767, 7.727, 14.182]]}, "structure_after_r2SCAN": {"cell_angstrom": [10.5, 10.5, 29.0], "elements": "Si O Si O O O O O O Si O O O O Si Si O Si O Si O O O O Si O Si Si O O Si O O Si Si Si O O O Si O Si O O O Si Si Si Si O O O O O O O O O O O Si Si O O Si O O Si O O O O Hf O O O O O O O O O O O Hf Hf Hf O Hf O O O O O Hf Hf O O Hf O Hf O O O Hf O O O O Hf Hf O O Hf O O O O Hf Hf O O Hf Hf O O Hf O O Hf O O O Hf Hf O O O Hf O Hf O Hf O Ca O Ca O O Sc O Ca O O O O Ca Ca Sc O Ca", "tags": "11101010110010101110000110000110000010011010110111100110111000100001110011112122211211121222111221212222121122212221211121121112211112211221222211111111111111111", "positions_angstrom": [[5.165, 9.952, 11.422], [0.16, 0.897, 10.683], [1.355, 7.494, 10.419], [9.895, 1.526, 6.327], [6.113, 2.488, 12.53], [2.95, 8.216, 5.605], [4.02, 10.131, 12.456], [3.954, 6.67, 9.03], [7.256, 2.824, 10.056], [10.022, 0.662, 12.198], [7.539, 0.433, 5.559], [5.524, 9.154, 5.53], [1.137, 7.1, 11.965], [8.316, 4.594, 7.971], [7.91, 9.275, 11.389], [4.426, 3.384, 8.853], [2.241, 2.61, 13.231], [7.253, 4.196, 9.149], [1.959, 2.7, 10.552], [0.412, 2.685, 6.87], [1.203, 8.597, 7.516], [1.874, 0.763, 8.495], [1.94, 2.366, 6.454], [6.752, 6.149, 12.745], [1.005, 7.43, 14.959], [10.326, 4.081, 6.305], [7.068, 9.426, 6.0], [8.041, 10.284, 8.6], [0.317, 2.795, 8.499], [5.096, 8.741, 10.326], [2.124, 3.579, 11.942], [9.375, 7.399, 7.551], [2.1, 6.208, 7.1], [9.219, 7.242, 5.933], [4.06, 9.236, 6.26], [2.875, 1.327, 7.305], [0.61, 4.31, 12.219], [3.12, 4.274, 8.525], [8.546, 5.795, 5.608], [7.79, 6.244, 11.546], [6.589, 9.656, 12.238], [1.636, 7.568, 6.327], [7.917, 7.75, 10.965], [5.764, 4.244, 8.5], [7.464, 5.329, 10.287], [5.999, 2.241, 10.951], [8.265, 1.59, 6.436], [3.988, 8.264, 9.272], [0.325, 5.85, 12.591], [4.701, 3.137, 10.442], [7.841, 10.251, 10.143], [0.289, 7.352, 5.4], [3.415, 0.221, 6.261], [9.239, 6.036, 12.312], [2.557, 8.515, 10.05], [9.588, 9.929, 8.264], [1.853, 10.179, 15.967], [5.523, 0.763, 10.525], [9.196, 9.708, 12.257], [7.849, 1.303, 8.014], [10.303, 8.498, 8.314], [2.657, 5.803, 8.574], [1.485, 6.077, 9.637], [7.112, 9.356, 7.632], [8.732, 4.411, 6.427], [4.313, 8.902, 7.811], [8.168, 8.371, 5.399], [1.049, 1.767, 9.584], [0.535, 0.45, 13.475], [10.489, 8.155, 9.875], [4.19, 2.051, 7.95], [7.878, 3.098, 5.934], [4.853, 0.618, 18.138], [8.623, 0.889, 15.719], [1.349, 10.223, 20.017], [0.62, 1.872, 16.174], [1.339, 3.937, 23.571], [6.09, 7.302, 18.587], [4.84, 3.937, 23.571], [1.34, 9.186, 23.571], [10.092, 1.528, 21.562], [4.884, 2.383, 19.679], [8.271, 4.718, 19.974], [8.34, 9.185, 23.57], [6.348, 8.433, 16.354], [4.834, 5.871, 17.978], [6.876, 8.749, 19.677], [4.841, 9.186, 23.571], [1.478, 6.051, 18.281], [6.591, 9.503, 21.751], [6.589, 1.53, 21.562], [10.091, 9.502, 21.75], [8.336, 10.306, 19.97], [4.691, 9.917, 16.407], [10.084, 3.71, 19.551], [3.089, 8.035, 23.142], [4.837, 6.745, 23.509], [6.867, 9.741, 17.903], [10.091, 2.786, 23.144], [8.652, 2.49, 18.844], [4.841, 5.37, 22.041], [8.342, 3.936, 23.572], [8.343, 6.744, 23.512], [4.842, 1.496, 23.518], [10.059, 9.216, 19.524], [3.09, 4.255, 21.753], [2.897, 9.856, 18.141], [4.696, 7.15, 16.249], [10.091, 4.25, 21.749], [6.591, 2.785, 23.144], [10.091, 8.035, 23.142], [6.432, 1.796, 17.806], [1.34, 6.744, 23.515], [4.842, 0.124, 22.046], [3.085, 6.781, 21.557], [10.238, 8.421, 14.887], [1.341, 1.495, 23.517], [1.215, 2.487, 19.139], [3.137, 8.551, 16.438], [2.821, 8.762, 19.75], [3.092, 1.533, 21.563], [7.657, 6.986, 16.175], [1.499, 1.001, 17.652], [3.09, 2.787, 23.146], [1.323, 7.103, 16.549], [1.444, 4.908, 19.998], [3.146, 3.387, 19.412], [6.592, 4.253, 21.753], [6.591, 6.779, 21.559], [6.692, 3.295, 19.277], [3.031, 4.731, 17.85], [1.03, 7.751, 19.373], [4.687, 5.008, 19.875], [8.342, 0.12, 22.044], [1.34, 5.372, 22.041], [10.166, 10.27, 17.815], [3.3, 7.319, 18.401], [8.34, 1.494, 23.513], [1.342, 0.123, 22.044], [10.276, 4.993, 18.024], [8.343, 5.37, 22.042], [10.094, 6.778, 21.559], [6.59, 8.036, 23.141], [3.092, 9.507, 21.754], [7.249, 0.846, 13.877], [8.629, 7.838, 19.318], [2.734, 0.492, 13.88], [3.337, 1.917, 17.788], [3.123, 4.8, 11.917], [8.255, 0.86, 17.639], [2.439, 8.056, 14.572], [5.138, 4.61, 12.533], [0.542, 6.025, 14.213], [7.053, 9.227, 14.788], [9.062, 1.823, 12.736], [6.371, 4.564, 17.81], [10.654, 2.828, 14.17], [8.211, 6.025, 18.02], [10.364, -0.094, 15.397], [4.87, 9.851, 19.859], [8.273, 7.473, 14.165]]}, "run_times": ["melt and quench of 2 cells with the learned potential PET-MAD, 64 runs (161 atoms): 2,062 to 7,058 s each on 4 vCPUs (AMD EPYC, Intel Xeon).", "r²SCAN relaxation, 128 runs (161 atoms): 92 to 856 s each on 16 vCPUs (AMD EPYC, Intel Xeon).", "HSE06 single point, 4 runs (161 atoms): 427 to 442 s each on 16 vCPUs (AMD EPYC)."]}